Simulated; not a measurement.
{"series": "Core levels after adsorption of iPrOH on α-cristobalite SiO₂(101)", "what_changes": "how the surface is ended", "about": "These values are gathered from the members' own records, and the series may have further members that aren't given here. A pair of members is compared in the methods that have both. The methods disagree on it if two put it in opposite orders, each by more than any stated margin, and it's otherwise too close to tell if one is within that margin. Signs are counted likewise. A percentage is null where the mean size is within the margin. Agreement between methods doesn't show that they're right.", "quantities": [{"quantity": "O 1s binding energy from the clean face's vacuum level, in eV", "methods_and_checks": ["Plane-wave PAW DFT in VASP 6.6.1, as the difference of total energies with and without a core hole, corrected on a surface for the hole's periodic images. Each functional takes the same structure, which r²SCAN+rVV10 in our DFT code relaxed, mostly from a learned potential's proposal. Each element's binding energies are tied to one measured line, so the functionals' agreement on their size shows little, and it's their changes between members that test them. The runs have a frozen core, and on our test molecules r²SCAN's 2p shifts of Al, Si, P and S were on average 6 to 7% larger than all-electron PySCF's, by up to 0.6 eV, and some metals' were off by as large a share or more. A small shift whose initial- and final-state parts nearly cancel can be off by a larger one. A member with unlike atoms of an element gives the sort that its note names. Unless the quantity names an element, that atom can be of another element from one member to the next, as the one that binds comes first. Outside metals each face has its own zero, its vacuum level, so a change of binding energy between faces includes that of their potentials, and spectra wouldn't show it as it stands. Members can differ in their site and coverage, and their own records have the known errors."], "members": [{"member": "α-cristobalite SiO₂(101) with 4.9 single silanols per nm²", "note": "1s of O in iPrOH (which has no bond to the surface), bonded to H and C; its sort is unchecked against measurements", "r²SCAN": 538.63, "HSE06": 538.62, "PBEsol": 538.68}, {"member": "α-cristobalite SiO₂(101) with 2.4 OSiMe₃ and 2.4 OH per nm²", "note": "1s of O in iPrOH (which has no bond to the surface), bonded to H and C; its sort is unchecked against measurements", "r²SCAN": 537.47, "HSE06": 537.45, "PBEsol": 537.49}], "agreement": {"margin": 0.1, "all methods": {"on_each_member's_sign": {"agree": 2, "disagree": 0}, "on_each_pair's_order": {"agree": 1, "disagree": 0}}, "HSE06 against r²SCAN": {"on_each_member's_sign": {"agree": 2, "disagree": 0}, "on_each_pair's_order": {"agree": 1, "disagree": 0}, "mean_difference": -0.015, "mean_absolute_difference_as_percent_of_the_mean_size": 0.0, "mean_absolute_difference_in_changes_between_members_as_percent_of_their_mean_size": 0.9}, "PBEsol against r²SCAN": {"on_each_member's_sign": {"agree": 2, "disagree": 0}, "on_each_pair's_order": {"agree": 1, "disagree": 0}, "mean_difference": 0.035, "mean_absolute_difference_as_percent_of_the_mean_size": 0.0, "mean_absolute_difference_in_changes_between_members_as_percent_of_their_mean_size": 2.6}}}, {"quantity": "shift from free iPrOH's O bonded to H and C, in eV", "methods_and_checks": ["Plane-wave PAW DFT in VASP 6.6.1, as the difference of total energies with and without a core hole, corrected on a surface for the hole's periodic images. Each functional takes the same structure, which r²SCAN+rVV10 in our DFT code relaxed, mostly from a learned potential's proposal. Each element's binding energies are tied to one measured line, so the functionals' agreement on their size shows little, and it's their changes between members that test them. The runs have a frozen core, and on our test molecules r²SCAN's 2p shifts of Al, Si, P and S were on average 6 to 7% larger than all-electron PySCF's, by up to 0.6 eV, and some metals' were off by as large a share or more. A small shift whose initial- and final-state parts nearly cancel can be off by a larger one. A member with unlike atoms of an element gives the sort that its note names. Unless the quantity names an element, that atom can be of another element from one member to the next, as the one that binds comes first. Outside metals each face has its own zero, its vacuum level, so a change of binding energy between faces includes that of their potentials, and spectra wouldn't show it as it stands. Members can differ in their site and coverage, and their own records have the known errors."], "members": [{"member": "α-cristobalite SiO₂(101) with 4.9 single silanols per nm²", "note": "1s of O in iPrOH (which has no bond to the surface), bonded to H and C; counted from free iPrOH's O bonded to H and C; its sort is unchecked against measurements", "r²SCAN": 0.13, "HSE06": 0.13, "PBEsol": 0.12}, {"member": "α-cristobalite SiO₂(101) with 2.4 OSiMe₃ and 2.4 OH per nm²", "note": "1s of O in iPrOH (which has no bond to the surface), bonded to H and C; counted from free iPrOH's O bonded to H and C; its sort is unchecked against measurements", "r²SCAN": -1.03, "HSE06": -1.05, "PBEsol": -1.08}], "agreement": {"margin": 0.1, "all methods": {"on_each_member's_sign": {"agree": 2, "disagree": 0}, "on_each_pair's_order": {"agree": 1, "disagree": 0}}, "HSE06 against r²SCAN": {"on_each_member's_sign": {"agree": 2, "disagree": 0}, "on_each_pair's_order": {"agree": 1, "disagree": 0}, "mean_difference": -0.01, "mean_absolute_difference_as_percent_of_the_mean_size": 1.7, "mean_absolute_difference_in_changes_between_members_as_percent_of_their_mean_size": 1.7}, "PBEsol against r²SCAN": {"on_each_member's_sign": {"agree": 2, "disagree": 0}, "on_each_pair's_order": {"agree": 1, "disagree": 0}, "mean_difference": -0.03, "mean_absolute_difference_as_percent_of_the_mean_size": 5.2, "mean_absolute_difference_in_changes_between_members_as_percent_of_their_mean_size": 3.4}}}, {"quantity": "C 1s binding energy from the clean face's vacuum level, in eV", "methods_and_checks": ["Plane-wave PAW DFT in VASP 6.6.1, as the difference of total energies with and without a core hole, corrected on a surface for the hole's periodic images. Each functional takes the same structure, which r²SCAN+rVV10 in our DFT code relaxed, mostly from a learned potential's proposal. Each element's binding energies are tied to one measured line, so the functionals' agreement on their size shows little, and it's their changes between members that test them. The runs have a frozen core, and on our test molecules r²SCAN's 2p shifts of Al, Si, P and S were on average 6 to 7% larger than all-electron PySCF's, by up to 0.6 eV, and some metals' were off by as large a share or more. A small shift whose initial- and final-state parts nearly cancel can be off by a larger one. A member with unlike atoms of an element gives the sort that its note names. Unless the quantity names an element, that atom can be of another element from one member to the next, as the one that binds comes first. Outside metals each face has its own zero, its vacuum level, so a change of binding energy between faces includes that of their potentials, and spectra wouldn't show it as it stands. Members can differ in their site and coverage, and their own records have the known errors."], "members": [{"member": "α-cristobalite SiO₂(101) with 4.9 single silanols per nm²", "note": "1s of C in iPrOH (which has no bond to the surface), bonded to H, O and 2 C; its sort is unchecked against measurements", "r²SCAN": 292.51, "HSE06": 292.57, "PBEsol": 292.53}, {"member": "α-cristobalite SiO₂(101) with 2.4 OSiMe₃ and 2.4 OH per nm²", "note": "1s of C in iPrOH (which has no bond to the surface), bonded to H, O and 2 C; its sort is unchecked against measurements", "r²SCAN": 291.34, "HSE06": 291.38, "PBEsol": 291.33}], "agreement": {"margin": 0.1, "all methods": {"on_each_member's_sign": {"agree": 2, "disagree": 0}, "on_each_pair's_order": {"agree": 1, "disagree": 0}}, "HSE06 against r²SCAN": {"on_each_member's_sign": {"agree": 2, "disagree": 0}, "on_each_pair's_order": {"agree": 1, "disagree": 0}, "mean_difference": 0.05, "mean_absolute_difference_as_percent_of_the_mean_size": 0.0, "mean_absolute_difference_in_changes_between_members_as_percent_of_their_mean_size": 1.7}, "PBEsol against r²SCAN": {"on_each_member's_sign": {"agree": 2, "disagree": 0}, "on_each_pair's_order": {"agree": 1, "disagree": 0}, "mean_difference": 0.005, "mean_absolute_difference_as_percent_of_the_mean_size": 0.0, "mean_absolute_difference_in_changes_between_members_as_percent_of_their_mean_size": 2.6}}}, {"quantity": "shift from free iPrOH's C bonded to H, O and 2 C, in eV", "methods_and_checks": ["Plane-wave PAW DFT in VASP 6.6.1, as the difference of total energies with and without a core hole, corrected on a surface for the hole's periodic images. Each functional takes the same structure, which r²SCAN+rVV10 in our DFT code relaxed, mostly from a learned potential's proposal. Each element's binding energies are tied to one measured line, so the functionals' agreement on their size shows little, and it's their changes between members that test them. The runs have a frozen core, and on our test molecules r²SCAN's 2p shifts of Al, Si, P and S were on average 6 to 7% larger than all-electron PySCF's, by up to 0.6 eV, and some metals' were off by as large a share or more. A small shift whose initial- and final-state parts nearly cancel can be off by a larger one. A member with unlike atoms of an element gives the sort that its note names. Unless the quantity names an element, that atom can be of another element from one member to the next, as the one that binds comes first. Outside metals each face has its own zero, its vacuum level, so a change of binding energy between faces includes that of their potentials, and spectra wouldn't show it as it stands. Members can differ in their site and coverage, and their own records have the known errors."], "members": [{"member": "α-cristobalite SiO₂(101) with 4.9 single silanols per nm²", "note": "1s of C in iPrOH (which has no bond to the surface), bonded to H, O and 2 C; counted from free iPrOH's C bonded to H, O and 2 C; its sort is unchecked against measurements", "r²SCAN": 0.26, "HSE06": 0.27, "PBEsol": 0.23}, {"member": "α-cristobalite SiO₂(101) with 2.4 OSiMe₃ and 2.4 OH per nm²", "note": "1s of C in iPrOH (which has no bond to the surface), bonded to H, O and 2 C; counted from free iPrOH's C bonded to H, O and 2 C; its sort is unchecked against measurements", "r²SCAN": -0.92, "HSE06": -0.92, "PBEsol": -0.98}], "agreement": {"margin": 0.1, "all methods": {"on_each_member's_sign": {"agree": 2, "disagree": 0}, "on_each_pair's_order": {"agree": 1, "disagree": 0}}, "HSE06 against r²SCAN": {"on_each_member's_sign": {"agree": 2, "disagree": 0}, "on_each_pair's_order": {"agree": 1, "disagree": 0}, "mean_difference": 0.005, "mean_absolute_difference_as_percent_of_the_mean_size": 0.8, "mean_absolute_difference_in_changes_between_members_as_percent_of_their_mean_size": 0.8}, "PBEsol against r²SCAN": {"on_each_member's_sign": {"agree": 2, "disagree": 0}, "on_each_pair's_order": {"agree": 1, "disagree": 0}, "mean_difference": -0.045, "mean_absolute_difference_as_percent_of_the_mean_size": 7.6, "mean_absolute_difference_in_changes_between_members_as_percent_of_their_mean_size": 2.5}}}, {"quantity": "shift from free iPrOH's C bonded to 3 H and C, in eV", "methods_and_checks": ["Plane-wave PAW DFT in VASP 6.6.1, as the difference of total energies with and without a core hole, corrected on a surface for the hole's periodic images. Each functional takes the same structure, which r²SCAN+rVV10 in our DFT code relaxed, mostly from a learned potential's proposal. Each element's binding energies are tied to one measured line, so the functionals' agreement on their size shows little, and it's their changes between members that test them. The runs have a frozen core, and on our test molecules r²SCAN's 2p shifts of Al, Si, P and S were on average 6 to 7% larger than all-electron PySCF's, by up to 0.6 eV, and some metals' were off by as large a share or more. A small shift whose initial- and final-state parts nearly cancel can be off by a larger one. A member with unlike atoms of an element gives the sort that its note names. Unless the quantity names an element, that atom can be of another element from one member to the next, as the one that binds comes first. Outside metals each face has its own zero, its vacuum level, so a change of binding energy between faces includes that of their potentials, and spectra wouldn't show it as it stands. Members can differ in their site and coverage, and their own records have the known errors."], "members": [{"member": "α-cristobalite SiO₂(101) with 4.9 single silanols per nm²", "note": "1s of C in iPrOH (which has no bond to the surface), bonded to 3 H and C; counted from free iPrOH's C bonded to 3 H and C (the mean of 2 such atoms, at 290.64 eV in r²SCAN, which lie from 290.56 to 290.73); its sort is unchecked against measurements", "r²SCAN": 0.07, "HSE06": 0.07, "PBEsol": 0.02}, {"member": "α-cristobalite SiO₂(101) with 2.4 OSiMe₃ and 2.4 OH per nm²", "note": "1s of C in iPrOH (which has no bond to the surface), bonded to 3 H and C; counted from free iPrOH's C bonded to 3 H and C (the mean of 2 such atoms, at 290.64 eV in r²SCAN, which lie from 290.56 to 290.73); its sort is unchecked against measurements", "r²SCAN": -0.95, "HSE06": -0.95, "PBEsol": -1.0}], "agreement": {"margin": 0.1, "all methods": {"on_each_member's_sign": {"agree": 1, "disagree": 0, "too_close_to_tell": 1}, "on_each_pair's_order": {"agree": 1, "disagree": 0}}, "HSE06 against r²SCAN": {"on_each_member's_sign": {"agree": 1, "disagree": 0, "too_close_to_tell": 1}, "on_each_pair's_order": {"agree": 1, "disagree": 0}, "mean_difference": 0.0, "mean_absolute_difference_as_percent_of_the_mean_size": 0.0, "mean_absolute_difference_in_changes_between_members_as_percent_of_their_mean_size": 0.0}, "PBEsol against r²SCAN": {"on_each_member's_sign": {"agree": 1, "disagree": 0, "too_close_to_tell": 1}, "on_each_pair's_order": {"agree": 1, "disagree": 0}, "mean_difference": -0.05, "mean_absolute_difference_as_percent_of_the_mean_size": 9.8, "mean_absolute_difference_in_changes_between_members_as_percent_of_their_mean_size": 0.0}}}]}